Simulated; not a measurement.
{"formula": "La2GeI2", "space_group": "R-3m", "property": "relaxed structure and formation energy", "method": {"name": "r²SCAN+rVV10", "program": "dft", "known_error": "On layered crystals in our tests, it missed measured formation enthalpies by 0.08 eV per atom and volumes by 1.9% on average. Its competing phases and elements may have used any of our builds. Put on one zero, their energies agreed within 0.13 meV per atom in nine of ten, but about one magnetic run in fifty ended in another state."}, "notes": ["A learned potential took the relaxation's first steps, and DFT finished it. No distortion of lower symmetry was looked for, except any that an order of spins or orbitals brings, so the crystal may be unstable against one.", "The values with spin–orbit coupling rest on a further run, with no atom moved. All the others leave it out.", "The hull is built from a list of measured and predicted phases of these elements, in the same method. Most of those were relaxed by a learned potential and then loosely by DFT, which in a few left the potential's cell as it was.", "The formation energy is relative to double hcp La, diamond Ge and solid I₂."], "caution": "Some of these results are doubtful; see the notes after them.", "structure": {"cell": {"a": 4.47, "c": 32.493}, "sites": [["La", "6c", 0, 0, 0.3851], ["Ge", "3a", 0, 0, 0], ["I", "6c", 0, 0, 0.2183]], "relaxed_in": "r²SCAN+rVV10", "before_relaxation": {"source": "a measured one from the Crystallography Open Database", "space_group": "R-3m", "cell": {"a": 4.465, "c": 32.591}, "sites": [["La", "6c", 0, 0, 0.3852], ["Ge", "3a", 0, 0, 0], ["I", "6c", 0, 0, 0.2181]]}}, "values": {"formation_energy_eV_per_atom": -1.49, "energy_above_hull_meV_per_atom": 0, "cohesive_energy_eV_per_atom": 4.58, "band_gap_eV": 0.59, "gap_is_direct": true, "least_direct_gap_eV": 0.59, "density_g_per_cm3": 5.35, "volume_Å3_per_atom": 37.48, "magnetic_order": "none", "formation_energy_with_spin_orbit_eV_per_atom": -1.483, "band_gap_with_spin_orbit_eV": 0.51, "least_direct_gap_with_spin_orbit_eV": 0.58, "dimensions_of_bonding": 2, "is_polar": false, "nearest_neighbours_Å": {"La–Ge": 3.08, "La–I": 3.3}, "neighbours": {"La": "3 Ge at 3.08 Å and 3 I at 3.30 Å", "Ge": "6 La at 3.08 Å [octahedron, angles 87 to 93°]", "I": "3 La at 3.30 Å"}, "lowest_mixture_of_other_formulas": [{"formula": "La6Ge3I5", "space_group": "C2/m", "share_of_atoms": 0.772, "formation_energy_eV_per_atom": -1.449}, {"formula": "LaI3", "space_group": "Cmcm", "share_of_atoms": 0.138, "formation_energy_eV_per_atom": -1.773, "structure_is_from": "the Materials Project"}, {"formula": "La5Ge5I3", "space_group": "C2/m", "share_of_atoms": 0.09, "formation_energy_eV_per_atom": -1.231, "structure_is_by_analogy": true}], "energy_above_that_mixture_meV_per_atom": -16}, "measured": ["Measured at an unlisted temperature: a = 4.465 Å and c = 32.591 Å (Mattausch et al., Zeitschrift für anorganische und allgemeine Chemie 631, 302, 2005; COD 1535100). The relaxed volume is 0.1% smaller. In the measured cell, the relaxed fractional coordinates put every atom within 0.01 Å of its measured place.", "Measured: volume 37.51 Å³/atom (diffraction)."], "notes_on_the_results": {"notes": ["With a gap as narrow as this crystal's, r²SCAN+rVV10 can put the wrong valley lowest, as it does in Ge.", "Through its 3 I, La shares corners with 6 La (La–I–La 85°). That count leaves out Ge.", "The strongest bonds, judged by their lengths, form layers, and the shortest contact between those is I–I at 4.23 Å.", "Another structure of this formula, a measured one (COD 1535097) in space group P-3m1, lies 2 meV per atom above the crystal, which counts as a tie, and has nearly the same volume.", "The relaxed crystal is itself among the listed phases, one from the Materials Project, and the Materials Project or the COD lists a sample in its space group.", "No moments survive from a start with parallel spins.", "The band gap is direct, at the zone-boundary point k = (0.5, 0, 0.5). The valence bands are as high at Γ, to within 0.01 eV. Here k is in the reciprocal axes of the conventional cell.", "At its size, the gap in r²SCAN+rVV10 is typically 20 to 40% too narrow, by our tests, and can be under half the real one."]}, "run_times": {"relaxation_and_ground_state": ["r²SCAN+rVV10 single point, 3 runs (5 atoms): from 4 s (100 k-points) to 11 s (392 k-points) on 4 vCPUs (AMD EPYC), summing to 21 s.", "r²SCAN+rVV10 relaxation (5 atoms, 100 k-points, 6 steps): 10 s on 4 vCPUs (AMD EPYC).", "r²SCAN+rVV10 relaxation (5 atoms, 338 k-points, 3 steps): 7 s on 16 vCPUs (AMD EPYC).", "r²SCAN+rVV10 single point with band energies, 2 runs (5 atoms, 121 k-points): 7 s (bands at 34 k-points) and 17 s (bands at 95 k-points) on 4 vCPUs (AMD EPYC).", "r²SCAN+rVV10+SOC single point with band energies (5 atoms, 100 k-points, bands at 7 k-points): 9 s on 4 vCPUs (AMD EPYC).", "Together these used 6.1 vCPU-minutes."]}}